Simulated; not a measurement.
{"formula": "Pb5S2I6", "space_group": "C2/m", "property": "relaxed structure and ground state", "method": {"name": "rVV10", "program": "VASP 6.6.1", "in_general": "The crystal is relaxed with density functional theory in VASP, a plane-wave PAW code, using rVV10, a nonlocal van der Waals functional, with spin. DFT starts from a learned potential's guess (PET-MAD or PET-OMat) where that lies near the starting structure, and from the starting structure too where the guess goes far. A few collinear magnetic orders are tried wherever a moment survives, and the relaxation keeps the starting symmetry unless such an order lowers it. All this is at 0 K, for perfectly ordered crystals, without zero-point energy, spin–orbit coupling or a Hubbard U. VASP gives the energies, forces and stresses, and our own optimiser moves the atoms and the cell, with the stress corrected for the finite cutoff.", "caveats": ["Spin–orbit coupling, which is left out, may narrow this gap. In our tests on 186 insulators with lead, pooled over methods from PBE and r²SCAN to hybrids and G₀W₀, it took 0.3 eV off the gap in the median, and up to 1.4."]}, "values": {"volume_Å3_per_atom": 36.97, "density_g_per_cm3": 6.43, "formation_energy_eV_per_atom": -0.621, "band_gap_eV": 1.67, "least_direct_gap_eV": 1.67, "magnetic_order": "none"}, "structure": {"cell": {"a": 14.543, "b": 4.498, "c": 14.831, "beta": 97.85}, "sites": [["Pb", "2a", 0, 0, 0], ["Pb", "4i", 0.1259, 0, 0.4629], ["Pb", "4i", 0.2152, 0, 0.7623], ["S", "4i", 0.2805, 0, 0.5958], ["I", "4i", 0.1181, 0, 0.2037], ["I", "4i", 0.3608, 0, 0.0638], ["I", "4i", 0.4296, 0, 0.3541]], "relaxed_in": "rVV10", "starting_structure": "a measured one from the Crystallography Open Database", "before_relaxation": {"space_group": "C2/m", "cell": {"a": 14.338, "b": 4.437, "c": 14.552, "beta": 98.04}, "sites": [["Pb", "2a", 0, 0, 0], ["Pb", "4i", 0.1266, 0, 0.4633], ["Pb", "4i", 0.2164, 0, 0.7606], ["S", "4i", 0.2803, 0, 0.5943], ["I", "4i", 0.1185, 0, 0.2043], ["I", "4i", 0.3637, 0, 0.064], ["I", "4i", 0.4266, 0, 0.3565]]}}, "measured": ["Measured at an unlisted temperature: a = 14.338 Å, b = 4.437 Å, c = 14.552 Å and β = 98.04° (Zeitschrift für Naturforschung B 25, 223, 1970; COD 7222854). The relaxed volume is 4.8% larger. In the measured cell, the relaxed fractional coordinates put every atom within 0.06 Å of its measured place."], "notes_on_the_results": {"notes": ["Relaxed Pb₅S₂I₆: space group C2/m, 13 atoms in the primitive cell, 36.97 Å³ per atom, 6.43 g/cm³", "Neighbours: Pb1 has 6 I (4 at 3.25 and 2 at 3.26 Å) [PbI₆ octahedron]. Pb2 has 3 S (1 at 2.78 and 2 at 2.83 Å) and 5 I (2 at 3.70, 2 at 3.81 and 1 at 3.83 Å). Pb3 has 1 S at 2.76 Å and 6 I (2 at 3.29, 2 at 3.39 and 2 at 3.70 Å). S has 4 Pb (1 at 2.76, 1 at 2.78 and 2 at 2.83 Å). I1 has 4 Pb (1 at 3.26, 2 at 3.29 and 1 at 3.83 Å). I2 has 4 Pb (2 at 3.25 and 2 at 3.70 Å, the nearest two 88° apart). I3 has 6 Pb (2 at 3.39, 2 at 3.70 and 2 at 3.81 Å). The shortest Pb–Pb distance is 3.97 Å.", "Formation energy: −0.621 eV per atom, from fcc Pb (space group Fm-3m), orthorhombic S₈ (space group Fddd) and solid I₂ (space group Cmce).", "Magnetism: no moments survive from a start with parallel spins.", "Band gap (rVV10): 1.67 eV, direct, at the zone-boundary point k = (1, 0, 0). Spin–orbit coupling, which is left out, may narrow this gap. In our tests on 186 insulators with lead, pooled over methods from PBE and r²SCAN to hybrids and G₀W₀, it took 0.3 eV off the gap in the median, and up to 1.4. Here k is in the reciprocal axes of the conventional cell."]}, "run_times": {"this_calculation": ["VASP, rVV10 single point (13 atoms, 15 k-points, spin-polarised, light settings): 1.7 min on 16 vCPUs (AMD EPYC).", "The learned potential PET-OMat, finite-difference Hessian to precondition DFT's relaxation, 2 runs (13 atoms): 8 to 10 s each on 4 vCPUs (AMD EPYC).", "VASP, rVV10 relaxation, 2 runs (13 atoms): 6.1 min (15 k-points, 6 steps) and 8.8 min (48 k-points, 3 steps) on 16 vCPUs (Intel Xeon).", "VASP, rVV10 single point with band energies (13 atoms, 25 k-points, bands at 73 k-points): 8.4 min on 16 vCPUs (AMD EPYC).", "Together these used 6.7 vCPU-hours."]}}